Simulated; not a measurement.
{"formula": "Cs3Sm3ZrS8", "space_group": "R-3m", "property": "electric field gradients and quadrupole couplings", "method": {"name": "r²SCAN+rVV10", "program": "our DFT code", "known_error": "In our tests on 74 crystals, 83 quadrupole couplings of various elements lay typically 10% from the measured ones, and within 25% four times in five, though small ones can be far off."}, "notes": ["The gradients are for atoms at rest. Vzz is the tensor's principal value of largest size. A coupling is the size of eQVzz/h, for the isotope's tabulated quadrupole moment Q (Stone, IAEA, INDC(NDS)-0833, 2021). A site's number counts its element's sites in the structure's order.", "Any hyperfine field from the 4f moments of Sm is left out.", "The remaining notes are on the crystal's structure and ground state.", "Sm is calculated as trivalent, with its 4f electrons held in the core, so their moment and levels are left out. Its PAW file is pslibrary's, regenerated with an added f projector that was set by agreement with VASP.", "Sm's empty 4f level may really lie below the conduction band, and narrow the gap.", "The gap in r²SCAN+rVV10 is usually too narrow, unless a real 4f level lies inside it."], "values": {"sites": {"Cs": {"Vzz_1e21_V_per_m2": -15.7, "asymmetry": 0.33, "isotope": "133Cs", "quadrupole_coupling_size_MHz": 1.3, "highest_NQR_line_MHz": 0.276}, "Sm": {"Vzz_1e21_V_per_m2": null}, "Zr": {"Vzz_1e21_V_per_m2": 1.11, "asymmetry": 0.0, "isotope": "91Zr", "quadrupole_coupling_size_MHz": 4.74, "highest_NQR_line_MHz": 1.42}, "S1": {"Vzz_1e21_V_per_m2": 0.94, "asymmetry": 0.0, "Vzz_axis": "along c", "isotope": "33S", "quadrupole_coupling_size_MHz": 1.57, "highest_NQR_line_MHz": 0.786}, "S2": {"Vzz_1e21_V_per_m2": 1.95, "asymmetry": 0.28, "Vzz_axis": "at 13° to its shortest bond (to Zr)", "isotope": "33S", "quadrupole_coupling_size_MHz": 3.27, "highest_NQR_line_MHz": 1.66}}}, "structure": {"cell": {"a": 8.066, "c": 24.484}, "sites": [["Cs", "9d", 0.5, 0, 0.5], ["Sm", "9e", 0.5, 0, 0], ["Zr", "3a", 0, 0, 0], ["S", "6c", 0, 0, 0.2713], ["S", "18h", 0.1556, 0.8444, 0.0592]], "relaxed_in": "r²SCAN+rVV10", "starting_structure": "a calculated one from the Alexandria database"}, "ground_state": {"method": "r²SCAN+rVV10", "program": "our DFT code", "energy_above_hull_meV_per_atom": 18, "magnetic_order_without_4f_moments": "none"}, "notes_on_the_results": {"notes": ["In 10²¹ V/m², Vzz comes out as +6.94 (asymmetry 0.18) at Sm. That isn't given as a value, since the 4f electrons are frozen as a round shell, which leaves out their own gradient.", "By Löwdin's projections, S1's p orbital along the axis of Vzz holds 1.57 electrons, and the two across it 1.60 each on average; S2's p orbital along the axis of Vzz holds 1.58 electrons, and the two across it 1.60 each on average. These counts move charge from anions to cations, so they compare only between sites with like neighbours, and to about 0.03 electron. In our tests an imbalance of under 0.2 electron followed the gradient poorly."]}, "run_times": {"this_property": ["Our DFT code, r²SCAN+rVV10 single point with electric field gradients (15 atoms, 108 k-points): 18 s on 4 vCPUs (AMD EPYC).", "Our DFT code, r²SCAN+rVV10 single point (15 atoms, 108 k-points): 27 s on 4 vCPUs (AMD EPYC).", "Together these used 3.0 vCPU-minutes."]}}